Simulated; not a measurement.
{"formula": "AgInW2O8", "space_group": "P2/c", "property": "point defect", "of": {"defect": "Sn on In's site"}, "method": {"name": "HSE06 supercell at one k-point, with the atoms held where r²SCAN left them after a search in PBEsol, and corrected for its size", "program": "VASP 6.6.1, with our DFT code for the band gap and the permittivities, and pydefect 0.10.1 for the correction"}, "notes": ["Charges from +1 to −1 were calculated, in a supercell of 96 atoms whose images lie 11.6 Å apart. There, at one mean-value k-point, away from Γ, VASP relaxed eleven defect structures with PBEsol, and then, with r²SCAN, the best at each charge that the defect held. A relaxation stops, often at its first step in the second functional, once it is predicted to gain under 4 meV more in the first or 8 meV in the second, and that gain is counted. One that runs out of steps may have up to 50 meV left. The size correction (after Kumagai and Oba) uses a static permittivity of 11.0 to 17.4 by axis.", "Only the nearest neighbours are listed, so longer bonds may be left out.", "In such a compound of W, HSE06's gap may be too wide as well as too narrow, and the levels' depths err with it.", "The remaining notes are on the crystal's structure and ground state.", "r²SCAN puts Cu's and Ag's filled d levels too high, so such a compound's gap is typically 0.8 to 1.5 eV too narrow, and can close."], "caution": "Some of these results are doubtful; see the notes after them.", "structure": {"cell": {"a": 10.271, "b": 5.84, "c": 5.039, "beta": 90.84}, "sites": [["Ag", "2e", 0, 0.186, 0.25], ["In", "2f", 0.5, 0.1858, 0.25], ["W", "4g", 0.2597, 0.3223, 0.7549], ["O", "4g", 0.1476, 0.1319, 0.6197], ["O", "4g", 0.1714, 0.4051, 0.0622], ["O", "4g", 0.369, 0.3961, 0.4514], ["O", "4g", 0.3847, 0.1234, 0.8963]], "relaxed_in": "r²SCAN", "starting_structure": "a calculated one from the Materials Project"}, "values": {"host_band_gap_eV": 3.52, "stable_charges": null, "transition_levels": [{"charges": "+1/-1", "above_valence_band_eV": null, "below_conduction_band_eV": null}]}, "ground_state": {"method": "r²SCAN", "program": "our DFT code", "energy_above_hull_meV_per_atom": 0, "magnetic_order": "none"}, "notes_on_the_results": {"notes": ["VASP then ran HSE06 on four of the defect's structures and on the perfect cell, with the atoms held. Those are the states that were stable in r²SCAN or might become so, and the hybrid hasn't tested any other charge. The valence-band top is the perfect cell's highest level, moved by r²SCAN's step from its k-point to the true top, and the gap of 3.5 eV is HSE06's by our DFT code. These values leave out spin–orbit coupling, which narrows the ground state's gap by 0.08 eV.", "The study in r²SCAN has these doubts. At a charge of −1, but for the move of the conduction-band bottom to HSE06's, electrons are bound hardly more deeply than in the perfect crystal, if at all, and may lie on the host. So that charge isn't counted. Whether a charge more negative than +1 is stable isn't known, since that turns on an energy that this method can't give. The hybrid ran only on its structures, so a level beside a charge of −1 isn't settled here either.", "As the Fermi level rises through the gap, the defect's charge seems to go from +1 to −1. (+1/−1) isn't settled, and came out 2.78 eV above the valence-band top and 0.74 eV below the conduction-band bottom. It takes more than one electron at once, but there the charge 0 lies 0.03 eV higher, so near that a negative U isn't shown.", "Counting from the valence-band top, the study from r²SCAN's energies, in the same gap, has (+1/−1) at 2.72 eV. Not all of that study's levels are settled.", "At a charge of +1, it has 6 O at 2.03 to 2.18 Å, where In had 6 O at 2.09 to 2.29 Å. At a charge of −1, it has 6 O at 2.18 to 2.50 Å, where In had 6 O at 2.09 to 2.29 Å.", "Another form of this crystal is 3 meV per atom lower, so this one may be unstable to a distortion that this supercell can't hold."], "on_the_method": {"known_error": "Twenty donors' levels were 0.13 eV from measured ones on average, but the eight deeper than 0.1 eV were 0.3 off and the worst 1.2."}}, "run_times": {"this_property": ["Our DFT code, r²SCAN single point (24 atoms, 36 k-points): 15 s on 4 vCPUs (AMD EPYC).", "Our DFT code, HSE06 single point with band energies (24 atoms, 36 k-points, bands at 6 k-points): 3.8 min on 16 vCPUs (AMD EPYC).", "Our DFT code, r²SCAN single point with band energies (24 atoms, 64 k-points, bands at 4 k-points): 21 s on 4 vCPUs (AMD EPYC).", "Our DFT code, r²SCAN DFPT Γ-point phonons, permittivity and Born charges with their ground state (24 atoms, 48 k-points, further k-points of its own for the field's response): 87 s on 16 vCPUs (AMD EPYC).", "pydefect, finite-size charge corrections, 20 runs: 2 to 4 s each on 4 vCPUs, summing to 50 s.", "Its runs, timed or not, include those on the perfect crystal, and the semilocal search for the defect's structures."]}}